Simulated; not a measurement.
{"formula": "MgCu2Zn2", "space_group": "R-3m", "property": "relaxed structure and formation energy", "method": {"name": "r²SCAN", "program": "dft", "known_error": "On alloys and other crystals with few anions or none in our tests, it missed measured formation enthalpies by 0.05 eV per atom and volumes by 1.5% on average. Its competing phases and elements may have used any of our builds. Put on one zero, their energies agreed within 0.13 meV per atom in nine of ten, but about one magnetic run in fifty ended in another state."}, "notes": ["A learned potential took the relaxation's first steps, and DFT finished it. No distortion of lower symmetry was looked for, except any that an order of spins or orbitals brings, so the crystal may be unstable against one.", "The hull is built from a list of measured and predicted phases of these elements, in the same method. Most of those were relaxed by a learned potential and then loosely by DFT, which in a few left the potential's cell as it was.", "In our tests the cohesive energies of 22 transition metals missed by 0.4 eV per atom on average, and a compound carries its elements' errors in proportion.", "The states at the Fermi level are averaged over about 0.1 eV.", "The formation energy is relative to hcp Mg, fcc Cu and hcp Zn.", "Our list of phases has no other structure of this formula, so none was compared."], "values": {"formation_energy_eV_per_atom": -0.098, "energy_above_hull_meV_per_atom": 70, "cohesive_energy_eV_per_atom": 2.59, "band_gap_eV": 0.0, "states_at_fermi_level_per_eV_per_atom": 0.21, "unenhanced_sommerfeld_coefficient_mJ_per_K2_per_mol_of_atoms": 0.49, "density_g_per_cm3": 6.86, "volume_Å3_per_atom": 13.66, "magnetic_order": "none", "dimensions_of_bonding": 3, "is_polar": false, "nearest_neighbours_Å": {"Cu–Cu": 2.42, "Cu–Zn": 2.54, "Mg–Cu": 2.64}, "neighbours": {"Mg": "6 Cu at 2.64 Å and 8 Zn (2 at 2.75 and 6 at 2.93 Å)", "Cu": "1 Cu at 2.42 Å, 7 Zn (3 at 2.54, 1 at 2.55 and 3 at 3.04 Å) and 3 Mg at 2.64 Å", "Zn": "7 Cu (3 at 2.54, 1 at 2.55 and 3 at 3.04 Å), 3 Zn at 2.72 Å and 4 Mg (1 at 2.75 and 3 at 2.93 Å)"}, "lowest_mixture_of_other_formulas": [{"formula": "MgCuZn", "space_group": "Imma", "share_of_atoms": 0.6, "formation_energy_eV_per_atom": -0.208, "structure_is_from": "the Materials Project"}, {"formula": "Cu5Zn8", "space_group": "I-43m", "share_of_atoms": 0.274, "formation_energy_eV_per_atom": -0.126, "structure_is_from": "the Materials Project"}, {"formula": "Cu3Zn", "space_group": "Pm-3m", "share_of_atoms": 0.126, "formation_energy_eV_per_atom": -0.076, "structure_is_by_analogy": true}], "energy_above_that_mixture_meV_per_atom": 70}, "structure": {"cell": {"a": 4.26, "c": 13.034}, "sites": [["Mg", "3a", 0, 0, 0], ["Cu", "6c", 0, 0, 0.4071], ["Zn", "6c", 0, 0, 0.2111]], "relaxed_in": "r²SCAN", "before_relaxation": {"source": "a calculated one from the Alexandria database", "space_group": "R-3m", "cell": {"a": 4.307, "c": 13.307}, "sites": [["Mg", "3a", 0, 0, 0], ["Cu", "6c", 0, 0, 0.4072], ["Zn", "6c", 0, 0, 0.2111]]}}, "notes_on_the_results": {"notes": ["No lower state came from starting with parallel spins."]}, "run_times": {"relaxation_and_ground_state": ["The learned potential PET-MAD, first guess at the structure, which DFT may not use (5 atoms): 11 s on 4 vCPUs (AMD EPYC).", "r²SCAN single point, 5 runs (5 atoms): from 6 s (162 k-points, spin-polarised) to 10 s (1,600 k-points) on 4 vCPUs (AMD EPYC), summing to 39 s.", "r²SCAN relaxation (5 atoms, 675 k-points, 4 steps): 9 s on 4 vCPUs (AMD EPYC).", "r²SCAN relaxation (5 atoms, 1,600 k-points, 5 steps): 9 s on 16 vCPUs (AMD EPYC).", "r²SCAN single point with band energies (5 atoms, 675 k-points, bands at 317 k-points): 16 s on 4 vCPUs (AMD EPYC).", "Together these used 7.4 vCPU-minutes."]}}